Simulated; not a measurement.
{"formula": "NbWSi4", "space_group": "C2/m", "property": "plasma frequency and Fermi velocity", "method": {"name": "r²SCAN", "program": "The DFT code and BoltzTraP2 26.3.1", "known_error": "In our tests on 28 metals, its plasma frequencies missed the measured ones by 13% in the median and were mostly too high, most of all in the magnets Fe and FeSn, at 1.7 and 2.6 times the measured."}, "notes": ["BoltzTraP2 interpolated the bands from 746 irreducible k-points. The sums over the Fermi surface are at 300 K, without spin–orbit coupling. The plasma frequency is Drude's, unscreened. All electrons are taken to have one mean free path λ, which isn't calculated. Correlations that make electrons heavier are left out."], "values": {"plasma_frequency_eV": 4.22, "rms_fermi_velocity_1e5_m_per_s": 6.21, "resistivity_times_mean_free_path_1e-16_ohm_m2": 17.8, "lowest_plasma_frequency_eV": 3.16, "highest_plasma_frequency_eV": 4.74, "resistivity_times_mean_free_path_along_best_axis_1e-16_ohm_m2": 14.9, "resistivity_times_mean_free_path_along_worst_axis_1e-16_ohm_m2": 27.8}, "structure": {"cell": {"a": 8.613, "b": 3.239, "c": 6.495, "beta": 112.02}, "sites": [["Nb", "2a", 0, 0, 0], ["W", "2c", 0, 0, 0.5], ["Si", "4i", 0.3341, 0, 0.1719], ["Si", "4i", 0.3336, 0, 0.6631]], "relaxed_in": "r²SCAN", "starting_structure": "a calculated one from the Alexandria database"}, "ground_state": {"method": "r²SCAN", "program": "dft", "energy_above_hull_meV_per_atom": 49, "magnetic_order": "none"}, "notes_on_the_results": {"notes": ["The plasma frequency is 4.74 eV along b, 4.59 along c and 3.16 normal to the bc plane, with a root mean square of 4.22. On their own k-mesh, these sums have 0.25 states per eV and atom at the Fermi level.", "The resistivity times λ is 14.9 × 10⁻¹⁶ Ω m² along b, 15.2 at 3° from c and 27.8 at 3° from the normal to the bc plane, with a harmonic mean of 17.8."]}, "run_times": {"this_property": ["r²SCAN single point with band energies (6 atoms, 576 k-points, bands at 256 k-points): 15 s on 4 vCPUs (AMD EPYC).", "r²SCAN single point with band energies, 2 runs (6 atoms, 576 k-points): 8 s (bands at 746 k-points) and 8 s (bands at 320 k-points) on 16 vCPUs (AMD EPYC).", "BoltzTraP2, band interpolation and Boltzmann transport, 2 runs (6 atoms, 5 bands): 10 s (746 irreducible k-points) and 11 s (256 irreducible k-points) on 4 vCPUs (Intel Xeon).", "Together these used 6.7 vCPU-minutes."]}}